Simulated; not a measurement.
{"formula": "Bi2O3", "space_group": "P-42_1c", "property": "elastic stiffness", "method": {"name": "r²SCAN, from the stresses under strains of about 1% with the atoms relaxed, at 0 K", "program": "dft", "known_error": "In our tests of r²SCAN on semiconductors and insulators without moments, the bulk modulus was typically 6% from the measured one (167 crystals), and the shear modulus 4%, mostly too high (57)."}, "notes": ["The constants are the independent ones, in Voigt's notation, with x along a and y in the plane of a and b.", "The first three moduli are a polycrystal's, as Hill's means of Reuss's and Voigt's bounds, and they give the sound speeds and the Debye temperature. The hydrostatic bulk modulus is a single crystal's, in the limit of zero pressure. The minimum conductivity is Cahill's estimate of what vibrations alone would carry in the same solid fully disordered, at high temperature, and isn't the crystal's.", "An elastically stable crystal can still have unstable vibrations.", "The values leave out spin–orbit coupling.", "The remaining notes are on the crystal's structure and ground state.", "A real form can lie above another if it is made at high pressure or temperature. DFT can also misrank two forms, as r²SCAN puts rutile above anatase, and hcp Co above bcc.", "With spin–orbit coupling a gap in r²SCAN is usually too narrow, so it needn't be nearer the real one than the gap without."], "values": {"bulk_modulus_GPa": 34.9, "shear_modulus_GPa": 30.4, "young_modulus_GPa": 70.6, "poisson_ratio": 0.16, "elastically_stable": true, "elastic_constants_GPa": {"C11": 74.0, "C12": 18.1, "C13": 13.8, "C33": 74.9, "C44": 30.9, "C66": 31.0}, "density_g_per_cm3": 8.91, "hydrostatic_bulk_modulus_GPa": 34.9, "bulk_modulus_bounds_GPa": [34.9, 34.9], "shear_modulus_bounds_GPa": [30.4, 30.4], "universal_anisotropy_index": 0.0, "bulk_over_shear_modulus": 1.15, "young_moduli_along_x_y_z_GPa": [68.1, 68.1, 70.8], "linear_compressibilities_along_x_y_z_per_TPa": [9.37, 9.37, 9.9], "longitudinal_sound_speed_km_per_s": 2.91, "transverse_sound_speed_km_per_s": 1.85, "mean_sound_speed_km_per_s": 2.03, "debye_temperature_K": 233, "minimum_lattice_thermal_conductivity_W_per_m_K": 0.55}, "measured": ["Measured on Bi2O3 (α, P21/c): Debye temperature 316 K.", "Measured on Bi2O3 (β (tetragonal)): Young's modulus 90 GPa (490 nm film on fused quartz, (021) oriented, nanoindentation).", "Measured: bulk modulus 38 GPa (powder, synchrotron X-ray diffraction in a diamond anvil cell).", "Measured: density 9.17 g/cm³ (β, metastable phase).", "Measured: density 9.14 g/cm³ (β, tetragonal)."], "structure": {"cell": {"a": 7.853, "c": 5.633}, "sites": [["Bi", "8e", 0.0272, 0.2586, 0.2427], ["O", "4d", 0, 0.5, 0.4013], ["O", "8e", 0.1789, 0.2114, 0.5474]], "relaxed_in": "r²SCAN", "starting_structure": "a measured one from the Crystallography Open Database"}, "ground_state": {"method": "r²SCAN", "program": "dft", "energy_above_hull_meV_per_atom": 8, "magnetic_order": "none"}, "notes_on_the_results": {"notes": ["The remaining notes are on the crystal's structure and ground state.", "The crystal lies 8 meV per atom above another structure of this formula, a measured one (COD 1526458) in space group P2_1/c.", "Without spin–orbit coupling, a wide gap in r²SCAN of an oxide of Bi is typically within about 10% of the measured edge of absorption."]}, "run_times": {"this_property": ["r²SCAN relaxation in a fixed cell for the elastic constants, 5 runs (20 atoms, 54 k-points): from 58 s to 2.2 min (both of those: 8 steps) on 16 vCPUs (AMD EPYC), summing to 7.0 min."]}}